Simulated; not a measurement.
{"formula": "Ti5Te4", "space_group": "I4/m", "property": "core-level shift in X-ray photoemission", "of": {"line": "Te 3d", "reference": "NiTe₂, in space group 164"}, "method": {"name": "r²SCAN without spin–orbit coupling, with a core electron lifted to the Fermi level on one atom in a supercell of 36 atoms, and the valence electrons relaxed (ΔSCF). Our own script subtracts the reference crystal's result", "program": "VASP 6.6.1", "known_error": "Our only tests on magnets were ten lines of Fe, Co, Ni, NiO, Co₃Sn₂S₂, CuBi₂O₄ and VN (to which r²SCAN gives moments), of which divalent Cu's lay 1.5 eV below the measured one, and the others from 0.7 below to 0.4 above, while in ionic oxides without moments most lines were about 1 eV too high."}, "notes": ["The spins were started in the crystal's antiferromagnetic order. The reference, NiTe₂, is calculated with no moments allowed, so any shift includes what the moments themselves do.", "A positive shift is a higher binding energy than the reference's. The initial-state part is from the level's depth in the ground state, and the screening part is positive where the hole is screened less well than in the reference. Satellites, vibrations and surfaces are left out.", "The level's depth is from the crystal's own cell, and the screening part from two runs of the supercell with the same settings, with the hole and without. There the hole's atom is a species of its own, and the others may have softer PAW files.", "The reference was calculated at its measured structure."], "caution": "The crystal's structure or ground state is in some doubt; see the notes after the results.", "structure": {"cell": {"a": 10.304, "c": 3.928}, "sites": [["Ti", "2a", 0, 0, 0], ["Ti", "8h", 0.3184, 0.3927, 0], ["Te", "8h", 0.0684, 0.2723, 0]], "relaxed_in": "r²SCAN", "starting_structure": "a measured one from the Crystallography Open Database"}, "values": {"binding_energy_from_the_fermi_level_eV": 572.91, "binding_energy_shift_eV": 0.29, "initial_state_part_eV": -0.35, "screening_part_eV": 0.65, "counted_from": "the Fermi level", "reference_counted_from": "the Fermi level"}, "ground_state": {"method": "r²SCAN", "program": "our DFT code", "energy_above_hull_meV_per_atom": 0, "magnetic_order": "antiferromagnetic"}, "notes_on_the_results": {"notes": ["The remaining notes are on the crystal's structure and ground state.", "Its volume ends 7% larger than in the measured structure from which it began, which is beyond the usual error.", "Only some starts reach its moments, and DFT often gives such a metal moments that the real one lacks, so this one's may not be real.", "In its magnetic order, a distortion strains the crystal by up to 1.6% and shifts atoms by up to 0.07 Å, which is averaged out in the structure that is given."]}, "run_times": {"this_property": ["VASP, r²SCAN ground state with its core levels, 2 runs: 87 s (3 atoms, 3,757 k-points) and 60 min (18 atoms, 245 k-points, spin-polarised) on 16 vCPUs.", "VASP, r²SCAN ΔSCF core-level binding energy from a ground state and a core-hole run, 2 runs: 10 min (54 atoms, 25 k-points) and 33 min (36 atoms, 36 k-points, spin-polarised) on 16 vCPUs (Intel Xeon).", "Together these used 28 vCPU-hours.", "Its runs, timed or not, include those on its reference."]}}